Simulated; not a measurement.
{"series": "on Si(100)-(2×1), with one H on each dimer atom: GaL₃ binds at Si–H and loses L as HL", "what_changes": "the ligand L", "about": "These values are gathered from the members' own records, and the series may have further members that aren't given here. A pair of members is compared in the methods that have both. The methods disagree on it if two put it in opposite orders, each by more than any stated margin, and it's otherwise too close to tell if one is within that margin. Signs are counted likewise. A percentage is null where the mean size is within the margin. Agreement between methods doesn't show that they're right.", "quantities": [{"quantity": "the barrier from the lowest earlier minimum on the surface to the saddle, in eV", "methods_and_checks": ["Plane-wave PAW DFT on slabs in VASP 6.6.1, with no zero-point terms. A learned potential proposed the structures, r²SCAN+rVV10 converged them, and any other method is a single point on those. This sort of step hasn't been checked against measurements. Where 17 of our saddles' energies from the gas were set against experiments, mostly for small molecules on silicon and metals, r²SCAN+rVV10 was off by 0.38 eV on average (70% of their mean size), and too low in 16. On the same structures the error was 0.30 eV (55%) in rev-vdW-DF2, 0.28 eV (51%) in RPBE. These checks, and any counts of repeated searches, are from calculations in our DFT code, another code. On our DFT code's structures for 81 cases, VASP's barriers and energies differed from that code's by a mean 0.016 eV in r²SCAN+rVV10 (1.4% of their mean size), by 0.009 eV or less in HSE06-D3(BJ) and RPBE (under 1%), and by 0.031 eV in rev-vdW-DF2 (3%). In the 38 quickest of 64 cases that were repeated whole, r²SCAN+rVV10's values differed by a median 0.013 eV (1%). But three of those searches ended with another path or site, and had values up to fourfold, or 1.5 eV, apart. RPBE has no dispersion term, so can put a state that dispersion binds, as it does a large adsorbed molecule, far too high. The methods' agreement is therefore also counted without it. A value “on a cluster” is a hybrid's on the slab, corrected to the named method on a cluster that is cut from it, and so isn't independent of that hybrid's."], "members": [{"member": "Et", "r²SCAN+rVV10": 0.9, "HSE06-D3(BJ)": 0.96, "rev-vdW-DF2": 0.88, "RPBE": 1.14, "ωB97M-V on a cluster": 1.22}, {"member": "NMe₂ (monomer)", "r²SCAN+rVV10": 0.67, "HSE06-D3(BJ)": 0.63, "rev-vdW-DF2": 0.6, "RPBE": 0.53, "ωB97M-V on a cluster": 0.86}], "agreement": {"margin": 0.03, "all methods but RPBE and ωB97M-V on a cluster": {"on_each_member's_sign": {"agree": 2, "disagree": 0}, "on_each_pair's_order": {"agree": 1, "disagree": 0}}, "all methods": {"on_each_member's_sign": {"agree": 2, "disagree": 0}, "on_each_pair's_order": {"agree": 1, "disagree": 0}}, "HSE06-D3(BJ) against r²SCAN+rVV10": {"on_each_member's_sign": {"agree": 2, "disagree": 0}, "on_each_pair's_order": {"agree": 1, "disagree": 0}, "mean_difference": 0.01, "mean_absolute_difference_as_percent_of_the_mean_size": 6.4, "mean_absolute_difference_in_changes_between_members_as_percent_of_their_mean_size": 43.5}, "rev-vdW-DF2 against r²SCAN+rVV10": {"on_each_member's_sign": {"agree": 2, "disagree": 0}, "on_each_pair's_order": {"agree": 1, "disagree": 0}, "mean_difference": -0.045, "mean_absolute_difference_as_percent_of_the_mean_size": 5.7, "mean_absolute_difference_in_changes_between_members_as_percent_of_their_mean_size": 21.7}, "RPBE against r²SCAN+rVV10": {"on_each_member's_sign": {"agree": 2, "disagree": 0}, "on_each_pair's_order": {"agree": 1, "disagree": 0}, "mean_difference": 0.05, "mean_absolute_difference_as_percent_of_the_mean_size": 24.2, "mean_absolute_difference_in_changes_between_members_as_percent_of_their_mean_size": 165.2}, "ωB97M-V on a cluster against r²SCAN+rVV10": {"on_each_member's_sign": {"agree": 2, "disagree": 0}, "on_each_pair's_order": {"agree": 1, "disagree": 0}, "mean_difference": 0.255, "mean_absolute_difference_as_percent_of_the_mean_size": 32.5, "mean_absolute_difference_in_changes_between_members_as_percent_of_their_mean_size": 56.5}}}, {"quantity": "the largest rise on the whole way from the reactants to the products, any desorption included, in eV", "methods_and_checks": ["Plane-wave PAW DFT on slabs in VASP 6.6.1, with no zero-point terms. A learned potential proposed the structures, r²SCAN+rVV10 converged them, and any other method is a single point on those. This sort of step hasn't been checked against measurements. Where 17 of our saddles' energies from the gas were set against experiments, mostly for small molecules on silicon and metals, r²SCAN+rVV10 was off by 0.38 eV on average (70% of their mean size), and too low in 16. On the same structures the error was 0.30 eV (55%) in rev-vdW-DF2, 0.28 eV (51%) in RPBE. These checks, and any counts of repeated searches, are from calculations in our DFT code, another code. On our DFT code's structures for 81 cases, VASP's barriers and energies differed from that code's by a mean 0.016 eV in r²SCAN+rVV10 (1.4% of their mean size), by 0.009 eV or less in HSE06-D3(BJ) and RPBE (under 1%), and by 0.031 eV in rev-vdW-DF2 (3%). In the 38 quickest of 64 cases that were repeated whole, r²SCAN+rVV10's values differed by a median 0.013 eV (1%). But three of those searches ended with another path or site, and had values up to fourfold, or 1.5 eV, apart. RPBE has no dispersion term, so can put a state that dispersion binds, as it does a large adsorbed molecule, far too high. The methods' agreement is therefore also counted without it. A value “on a cluster” is a hybrid's on the slab, corrected to the named method on a cluster that is cut from it, and so isn't independent of that hybrid's."], "members": [{"member": "Et", "r²SCAN+rVV10": 0.9, "HSE06-D3(BJ)": 0.96, "rev-vdW-DF2": 0.88, "RPBE": 1.63, "ωB97M-V on a cluster": 1.22}, {"member": "NMe₂ (monomer)", "r²SCAN+rVV10": 0.97, "HSE06-D3(BJ)": 0.94, "rev-vdW-DF2": 0.87, "RPBE": 1.03, "ωB97M-V on a cluster": 0.99}], "agreement": {"margin": 0.03, "all methods but RPBE and ωB97M-V on a cluster": {"on_each_member's_sign": {"agree": 2, "disagree": 0}, "on_each_pair's_order": {"agree": 0, "disagree": 0, "too_close_to_tell": 1}}, "all methods": {"on_each_member's_sign": {"agree": 2, "disagree": 0}, "on_each_pair's_order": {"agree": 0, "disagree": 1}}, "HSE06-D3(BJ) against r²SCAN+rVV10": {"on_each_member's_sign": {"agree": 2, "disagree": 0}, "on_each_pair's_order": {"agree": 0, "disagree": 0, "too_close_to_tell": 1}, "mean_difference": 0.015, "mean_absolute_difference_as_percent_of_the_mean_size": 4.8, "mean_absolute_difference_in_changes_between_members_as_percent_of_their_mean_size": 128.6}, "rev-vdW-DF2 against r²SCAN+rVV10": {"on_each_member's_sign": {"agree": 2, "disagree": 0}, "on_each_pair's_order": {"agree": 0, "disagree": 0, "too_close_to_tell": 1}, "mean_difference": -0.06, "mean_absolute_difference_as_percent_of_the_mean_size": 6.4, "mean_absolute_difference_in_changes_between_members_as_percent_of_their_mean_size": 114.3}, "RPBE against r²SCAN+rVV10": {"on_each_member's_sign": {"agree": 2, "disagree": 0}, "on_each_pair's_order": {"agree": 0, "disagree": 1}, "mean_difference": 0.395, "mean_absolute_difference_as_percent_of_the_mean_size": 42.2, "mean_absolute_difference_in_changes_between_members_as_percent_of_their_mean_size": 957.1}, "ωB97M-V on a cluster against r²SCAN+rVV10": {"on_each_member's_sign": {"agree": 2, "disagree": 0}, "on_each_pair's_order": {"agree": 0, "disagree": 1}, "mean_difference": 0.17, "mean_absolute_difference_as_percent_of_the_mean_size": 18.2, "mean_absolute_difference_in_changes_between_members_as_percent_of_their_mean_size": 428.6}}}, {"quantity": "the saddle's energy from the gas, in eV", "methods_and_checks": ["Plane-wave PAW DFT on slabs in VASP 6.6.1, with no zero-point terms. A learned potential proposed the structures, r²SCAN+rVV10 converged them, and any other method is a single point on those. This sort of step hasn't been checked against measurements. Where 17 of our saddles' energies from the gas were set against experiments, mostly for small molecules on silicon and metals, r²SCAN+rVV10 was off by 0.38 eV on average (70% of their mean size), and too low in 16. On the same structures the error was 0.30 eV (55%) in rev-vdW-DF2, 0.28 eV (51%) in RPBE. These checks, and any counts of repeated searches, are from calculations in our DFT code, another code. On our DFT code's structures for 81 cases, VASP's barriers and energies differed from that code's by a mean 0.016 eV in r²SCAN+rVV10 (1.4% of their mean size), by 0.009 eV or less in HSE06-D3(BJ) and RPBE (under 1%), and by 0.031 eV in rev-vdW-DF2 (3%). In the 38 quickest of 64 cases that were repeated whole, r²SCAN+rVV10's values differed by a median 0.013 eV (1%). But three of those searches ended with another path or site, and had values up to fourfold, or 1.5 eV, apart. RPBE has no dispersion term, so can put a state that dispersion binds, as it does a large adsorbed molecule, far too high. The methods' agreement is therefore also counted without it. A value “on a cluster” is a hybrid's on the slab, corrected to the named method on a cluster that is cut from it, and so isn't independent of that hybrid's."], "members": [{"member": "Et", "r²SCAN+rVV10": 0.25, "HSE06-D3(BJ)": 0.19, "rev-vdW-DF2": 0.23, "RPBE": 1.63, "ωB97M-V on a cluster": 0.5}, {"member": "NMe₂ (monomer)", "r²SCAN+rVV10": -0.02, "HSE06-D3(BJ)": -0.14, "rev-vdW-DF2": -0.08, "RPBE": 1.03, "ωB97M-V on a cluster": 0.12}], "agreement": {"margin": 0.03, "all methods but RPBE and ωB97M-V on a cluster": {"on_each_member's_sign": {"agree": 1, "disagree": 0, "too_close_to_tell": 1}, "on_each_pair's_order": {"agree": 1, "disagree": 0}}, "all methods": {"on_each_member's_sign": {"agree": 1, "disagree": 1}, "on_each_pair's_order": {"agree": 1, "disagree": 0}}, "HSE06-D3(BJ) against r²SCAN+rVV10": {"on_each_member's_sign": {"agree": 1, "disagree": 0, "too_close_to_tell": 1}, "on_each_pair's_order": {"agree": 1, "disagree": 0}, "mean_difference": -0.09, "mean_absolute_difference_as_percent_of_the_mean_size": 66.7, "mean_absolute_difference_in_changes_between_members_as_percent_of_their_mean_size": 22.2}, "rev-vdW-DF2 against r²SCAN+rVV10": {"on_each_member's_sign": {"agree": 1, "disagree": 0, "too_close_to_tell": 1}, "on_each_pair's_order": {"agree": 1, "disagree": 0}, "mean_difference": -0.04, "mean_absolute_difference_as_percent_of_the_mean_size": 29.6, "mean_absolute_difference_in_changes_between_members_as_percent_of_their_mean_size": 14.8}, "RPBE against r²SCAN+rVV10": {"on_each_member's_sign": {"agree": 1, "disagree": 0, "too_close_to_tell": 1}, "on_each_pair's_order": {"agree": 1, "disagree": 0}, "mean_difference": 1.21, "mean_absolute_difference_as_percent_of_the_mean_size": 900.0, "mean_absolute_difference_in_changes_between_members_as_percent_of_their_mean_size": 122.2}, "ωB97M-V on a cluster against r²SCAN+rVV10": {"on_each_member's_sign": {"agree": 1, "disagree": 0, "too_close_to_tell": 1}, "on_each_pair's_order": {"agree": 1, "disagree": 0}, "mean_difference": 0.195, "mean_absolute_difference_as_percent_of_the_mean_size": 144.4, "mean_absolute_difference_in_changes_between_members_as_percent_of_their_mean_size": 40.7}}}, {"quantity": "the adsorption energy, in eV", "methods_and_checks": ["Plane-wave PAW DFT on slabs in VASP 6.6.1, with no zero-point terms. A learned potential proposed the structures, r²SCAN+rVV10 converged them, and any other method is a single point on those. This sort of step hasn't been checked against measurements. Where 17 of our saddles' energies from the gas were set against experiments, mostly for small molecules on silicon and metals, r²SCAN+rVV10 was off by 0.38 eV on average (70% of their mean size), and too low in 16. On the same structures the error was 0.30 eV (55%) in rev-vdW-DF2, 0.28 eV (51%) in RPBE. These checks, and any counts of repeated searches, are from calculations in our DFT code, another code. On our DFT code's structures for 81 cases, VASP's barriers and energies differed from that code's by a mean 0.016 eV in r²SCAN+rVV10 (1.4% of their mean size), by 0.009 eV or less in HSE06-D3(BJ) and RPBE (under 1%), and by 0.031 eV in rev-vdW-DF2 (3%). In the 38 quickest of 64 cases that were repeated whole, r²SCAN+rVV10's values differed by a median 0.013 eV (1%). But three of those searches ended with another path or site, and had values up to fourfold, or 1.5 eV, apart. RPBE has no dispersion term, so can put a state that dispersion binds, as it does a large adsorbed molecule, far too high. The methods' agreement is therefore also counted without it. A value “on a cluster” is a hybrid's on the slab, corrected to the named method on a cluster that is cut from it, and so isn't independent of that hybrid's."], "members": [{"member": "Et", "r²SCAN+rVV10": -0.65, "HSE06-D3(BJ)": -0.77, "rev-vdW-DF2": -0.65, "RPBE": 0.48, "ωB97M-V on a cluster": -0.72}, {"member": "NMe₂ (monomer)", "r²SCAN+rVV10": -0.68, "HSE06-D3(BJ)": -0.77, "rev-vdW-DF2": -0.68, "RPBE": 0.51, "ωB97M-V on a cluster": -0.73}], "agreement": {"margin": 0.03, "all methods but RPBE and ωB97M-V on a cluster": {"on_each_member's_sign": {"agree": 2, "disagree": 0}, "on_each_pair's_order": {"agree": 0, "disagree": 0, "too_close_to_tell": 1}}, "all methods": {"on_each_member's_sign": {"agree": 0, "disagree": 2}, "on_each_pair's_order": {"agree": 0, "disagree": 0, "too_close_to_tell": 1}}, "HSE06-D3(BJ) against r²SCAN+rVV10": {"on_each_member's_sign": {"agree": 2, "disagree": 0}, "on_each_pair's_order": {"agree": 0, "disagree": 0, "too_close_to_tell": 1}, "mean_difference": -0.105, "mean_absolute_difference_as_percent_of_the_mean_size": 15.8, "mean_absolute_difference_in_changes_between_members_as_percent_of_their_mean_size": 100.0}, "rev-vdW-DF2 against r²SCAN+rVV10": {"on_each_member's_sign": {"agree": 2, "disagree": 0}, "on_each_pair's_order": {"agree": 0, "disagree": 0, "too_close_to_tell": 1}, "mean_difference": 0.0, "mean_absolute_difference_as_percent_of_the_mean_size": 0.0, "mean_absolute_difference_in_changes_between_members_as_percent_of_their_mean_size": 0.0}, "RPBE against r²SCAN+rVV10": {"on_each_member's_sign": {"agree": 0, "disagree": 2}, "on_each_pair's_order": {"agree": 0, "disagree": 0, "too_close_to_tell": 1}, "mean_difference": 1.16, "mean_absolute_difference_as_percent_of_the_mean_size": 174.4, "mean_absolute_difference_in_changes_between_members_as_percent_of_their_mean_size": 200.0}, "ωB97M-V on a cluster against r²SCAN+rVV10": {"on_each_member's_sign": {"agree": 2, "disagree": 0}, "on_each_pair's_order": {"agree": 0, "disagree": 0, "too_close_to_tell": 1}, "mean_difference": -0.06, "mean_absolute_difference_as_percent_of_the_mean_size": 9.0, "mean_absolute_difference_in_changes_between_members_as_percent_of_their_mean_size": 66.7}}}, {"quantity": "the reaction energy, in eV", "methods_and_checks": ["Plane-wave PAW DFT on slabs in VASP 6.6.1, with no zero-point terms. A learned potential proposed the structures, r²SCAN+rVV10 converged them, and any other method is a single point on those. This sort of step hasn't been checked against measurements. Where 17 of our saddles' energies from the gas were set against experiments, mostly for small molecules on silicon and metals, r²SCAN+rVV10 was off by 0.38 eV on average (70% of their mean size), and too low in 16. On the same structures the error was 0.30 eV (55%) in rev-vdW-DF2, 0.28 eV (51%) in RPBE. These checks, and any counts of repeated searches, are from calculations in our DFT code, another code. On our DFT code's structures for 81 cases, VASP's barriers and energies differed from that code's by a mean 0.016 eV in r²SCAN+rVV10 (1.4% of their mean size), by 0.009 eV or less in HSE06-D3(BJ) and RPBE (under 1%), and by 0.031 eV in rev-vdW-DF2 (3%). In the 38 quickest of 64 cases that were repeated whole, r²SCAN+rVV10's values differed by a median 0.013 eV (1%). But three of those searches ended with another path or site, and had values up to fourfold, or 1.5 eV, apart. RPBE has no dispersion term, so can put a state that dispersion binds, as it does a large adsorbed molecule, far too high. The methods' agreement is therefore also counted without it. A value “on a cluster” is a hybrid's on the slab, corrected to the named method on a cluster that is cut from it, and so isn't independent of that hybrid's."], "members": [{"member": "Et", "r²SCAN+rVV10": -1.08, "HSE06-D3(BJ)": -1.25, "rev-vdW-DF2": -1.09, "RPBE": -0.63, "ωB97M-V on a cluster": -1.09}, {"member": "NMe₂ (monomer)", "r²SCAN+rVV10": -0.74, "HSE06-D3(BJ)": -0.9, "rev-vdW-DF2": -0.75, "RPBE": -0.2, "ωB97M-V on a cluster": -0.74}], "agreement": {"margin": 0.03, "all methods but RPBE and ωB97M-V on a cluster": {"on_each_member's_sign": {"agree": 2, "disagree": 0}, "on_each_pair's_order": {"agree": 1, "disagree": 0}}, "all methods": {"on_each_member's_sign": {"agree": 2, "disagree": 0}, "on_each_pair's_order": {"agree": 1, "disagree": 0}}, "HSE06-D3(BJ) against r²SCAN+rVV10": {"on_each_member's_sign": {"agree": 2, "disagree": 0}, "on_each_pair's_order": {"agree": 1, "disagree": 0}, "mean_difference": -0.165, "mean_absolute_difference_as_percent_of_the_mean_size": 18.1, "mean_absolute_difference_in_changes_between_members_as_percent_of_their_mean_size": 2.9}, "rev-vdW-DF2 against r²SCAN+rVV10": {"on_each_member's_sign": {"agree": 2, "disagree": 0}, "on_each_pair's_order": {"agree": 1, "disagree": 0}, "mean_difference": -0.01, "mean_absolute_difference_as_percent_of_the_mean_size": 1.1, "mean_absolute_difference_in_changes_between_members_as_percent_of_their_mean_size": 0.0}, "RPBE against r²SCAN+rVV10": {"on_each_member's_sign": {"agree": 2, "disagree": 0}, "on_each_pair's_order": {"agree": 1, "disagree": 0}, "mean_difference": 0.495, "mean_absolute_difference_as_percent_of_the_mean_size": 54.4, "mean_absolute_difference_in_changes_between_members_as_percent_of_their_mean_size": 26.5}, "ωB97M-V on a cluster against r²SCAN+rVV10": {"on_each_member's_sign": {"agree": 2, "disagree": 0}, "on_each_pair's_order": {"agree": 1, "disagree": 0}, "mean_difference": -0.005, "mean_absolute_difference_as_percent_of_the_mean_size": 0.5, "mean_absolute_difference_in_changes_between_members_as_percent_of_their_mean_size": 2.9}}}]}